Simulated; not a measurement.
{"formula": "C4H12AgNSe5", "space_group": "Cc", "property": "orbital make-up of the electronic states", "method": {"name": "r²SCAN+rVV10, with Löwdin's projections of the states", "program": "our DFT code", "known_error": "In our tests on 61 crystals, our DFT code and VASP agreed within 0.05 eV on a centre and 1 point on a share nine times in ten, but another choice of orbitals often changes a share by 10 to 60% of itself, and typically moves a centre by 0.1 eV, or by 0.3 for an early metal's d and 0.7 for a metal's p."}, "notes": ["Our DFT code projects the states on free atoms' orbitals, made orthogonal by Löwdin's method, and our own script averages over energy, so counts and shares are approximate.", "A shell's centre is the mean energy of the middle 80% of its filled states, over all its element's atoms, and its marks are the means around their 10% and 90% points. Its count includes its share of the bonds, so a formally empty shell has one too.", "What a shell has below the lowest energy that is counted, as in the 2s bands of N, O and F, is left out, so its count can be short.", "Energies are from the valence-band top, and states are counted down to −12 eV. A shell may have gaps between its marks, so its centre is a mean and needn't be a level. Weight in a distant band can pull a mark far out, and the centre too.", "The shares of the highest filled and the lowest empty state are means over any states that are degenerate with them. Those within 0.3 eV can differ, since a flatter band nearby can outweigh that state.", "The rest of the states lies in shells that aren't named, such as most elements' outer s, or in no orbital, as between the atoms. Most metals' empty p shells aren't projected on, so their neighbours' counts and shares take in part of that weight.", "These states are calculated without spin–orbit coupling, which would split Se 4p.", "The remaining notes are on the crystal's structure and ground state.", "r²SCAN+rVV10 puts Cu's and Ag's filled d levels too high, so such a compound's gap is typically 0.6 to 1.1 eV too narrow, and can close."], "structure": {"cell": {"a": 11.196, "b": 18.442, "c": 7.407, "beta": 125.62}, "sites": [["Ag", "4a", -0.0115, 0.0174, -0.0124], ["C", "4a", 0.0475, 0.3138, 0.0404], ["C", "4a", 0.0638, 0.3145, 0.7261], ["C", "4a", 0.0893, 0.4275, 0.9175], ["C", "4a", 0.2827, 0.3358, 0.1015], ["N", "4a", 0.1208, 0.3481, 0.946], ["H", "4a", 0.07, 0.2558, 0.0564], ["H", "4a", 0.0858, 0.2564, 0.7512], ["H", "4a", 0.0928, 0.338, 0.2025], ["H", "4a", 0.1209, 0.3392, 0.6626], ["H", "4a", 0.1363, 0.4509, 0.0809], ["H", "4a", 0.1411, 0.4509, 0.844], ["H", "4a", 0.3018, 0.2775, 0.112], ["H", "4a", 0.3214, 0.3579, 0.2633], ["H", "4a", 0.3365, 0.3629, 0.0364], ["H", "4a", 0.4299, 0.1758, 0.4271], ["H", "4a", 0.4462, 0.1749, 0.1146], ["H", "4a", 0.4705, 0.0651, 0.3095], ["Se", "4a", 0.1714, 0.1191, 0.0222], ["Se", "4a", 0.2102, 0.1512, 0.541], ["Se", "4a", 0.223, 0.065, 0.789], ["Se", "4a", 0.3416, 0.432, 0.6363], ["Se", "4a", 0.4594, 0.3205, 0.7958]], "relaxed_in": "r²SCAN+rVV10", "starting_structure": "a calculated one from the Materials Project"}, "values": {"filled_shells": {"Ag 4d": {"electrons_per_atom": 9.8, "centre_eV": -3.46, "lower_mark_eV": -4.5, "upper_mark_eV": -1.8}, "C 2p": {"electrons_per_atom": 3.0, "centre_eV": -6.92, "lower_mark_eV": -9.3, "upper_mark_eV": -5.8}, "N 2p": {"electrons_per_atom": 2.3, "centre_eV": -7.93, "lower_mark_eV": -9.3, "upper_mark_eV": -5.9}, "H 1s": {"electrons_per_atom": 0.6, "centre_eV": -6.82, "lower_mark_eV": -9.4, "upper_mark_eV": -5.9}, "Se 4p": {"electrons_per_atom": 4.2, "centre_eV": -2.98, "lower_mark_eV": -5.5, "upper_mark_eV": -0.7}}, "shares_within_0.3_eV_of_the_valence_band_top_percent": {"Se 4p": 79, "Ag 4d": 15, "C 2p": 1, "the rest": 4}, "shares_within_0.3_eV_of_the_conduction_band_bottom_percent": {"Se 4p": 82, "Ag 4d": 1, "H 1s": 1, "C 2p": 1, "the rest": 15}, "shares_of_the_highest_filled_state_percent": {"Se 4p": 80, "Ag 4d": 15, "C 2p": 1, "the rest": 3}, "shares_of_the_lowest_empty_state_percent": {"Se 4p": 82, "Ag 4d": 1, "C 2p": 1, "H 1s": 1, "the rest": 15}}, "ground_state": {"method": "r²SCAN+rVV10", "program": "our DFT code", "energy_above_hull_meV_per_atom": 89, "magnetic_order": "none"}, "run_times": {"this_property": ["Our DFT code, r²SCAN+rVV10 single point with density of states (46 atoms, 4×4×4 k-mesh, 8×8×8 k-mesh for the density of states): 3.9 min on 16 vCPUs (AMD EPYC)."]}}